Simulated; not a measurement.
{"formula": "Ni2MnGeO6", "space_group": "R3", "property": "relaxed structure and formation energy", "method": {"name": "r²SCAN+U (U = 2.4 eV on Ni and 1.7 eV on Mn)", "program": "dft", "known_error": "On oxides and halides with a U in our tests, it missed measured formation enthalpies by 0.03 eV per atom and volumes by 1% on average. Its competing phases and elements may have used any of our builds. Put on one zero, their energies agreed within 0.13 meV per atom in nine of ten, but about one magnetic run in fifty ended in another state."}, "notes": ["A learned potential took the relaxation's first steps, and DFT finished it. No distortion of lower symmetry was looked for, except any that an order of spins or orbitals brings, so the crystal may be unstable against one.", "The hull is built from a list of measured and predicted phases of these elements, in the same method. Most of those were relaxed by a learned potential and then loosely by DFT, which in a few left the potential's cell as it was.", "The energies of the metals with a U, and of O₂, F₂ and Cl₂, each have a shift that is fitted to measured formation enthalpies.", "A label such as Ni1 counts that element's sites, in the structure's order.", "The formation energy is relative to Ni's fitted energy, Mn's fitted energy, diamond Ge and O₂'s fitted energy.", "Our list of phases has no other structure of this formula, so none was compared.", "In our tests on oxides, the gap in r²SCAN with a U missed measured ones by 0.5 eV on average, and was about as often too wide as too narrow.", "r²SCAN+U can choose the wrong magnetic order, or give one to a crystal that really has none."], "caution": "Some of these results are doubtful; see the notes after them.", "values": {"formation_energy_eV_per_atom": -1.591, "energy_above_hull_meV_per_atom": 79, "band_gap_eV": 1.02, "gap_is_direct": false, "least_direct_gap_eV": 1.97, "density_g_per_cm3": 6.01, "volume_Å3_per_atom": 9.42, "magnetic_order": "ferrimagnetic", "kind_of_order_is_decided_in_this_method": false, "net_moment_μB_per_formula_unit": 1.0, "dimensions_of_bonding": 3, "is_polar": true, "nearest_neighbours_Å": {"Ge–O": 1.84, "Mn–O": 1.87, "Ni–O": 2.01}, "neighbours": {"Ni1": "6 O (3 at 2.02 and 3 at 2.07 Å) [NiO₆ octahedron, angles 79 to 106°]", "Ni2": "6 O (3 at 2.01 and 3 at 2.07 Å) [NiO₆ octahedron, angles 78 to 105°]", "Mn": "6 O (3 at 1.87 and 3 at 1.99 Å) [MnO₆ octahedron, angles 82 to 97°]", "Ge": "6 O (3 at 1.84 and 3 at 1.99 Å) [GeO₆ octahedron, angles 81 to 99°]", "O1": "1 Ge at 1.84 Å, 1 Mn at 1.99 Å and 2 Ni at 2.01 and 2.07 Å", "O2": "1 Mn at 1.87 Å, 1 Ge at 1.99 Å and 2 Ni at 2.02 and 2.07 Å"}, "shortest_distances_of_other_pairs_Å": {"Ni–Mn": 2.7, "Ni–Ge": 2.74, "Mn–Ge": 3.6, "Ni–Ni": 3.61}, "lowest_mixture_of_other_formulas": [{"formula": "NiMnO3", "space_group": "R-3", "share_of_atoms": 0.5, "formation_energy_eV_per_atom": -1.655, "structure_is_from": "the Materials Project"}, {"formula": "Ni2GeO4", "space_group": "Fd-3m", "share_of_atoms": 0.35, "formation_energy_eV_per_atom": -1.587, "structure_is_from": "the Materials Project"}, {"formula": "GeO2", "space_group": "P4_2/mnm", "share_of_atoms": 0.15, "formation_energy_eV_per_atom": -1.917, "structure_is_from": "the Materials Project"}], "energy_above_that_mixture_meV_per_atom": 79}, "structure": {"cell": {"a": 4.963, "c": 13.244}, "sites": [["Ni", "3a", 0, 0, 0], ["Ni", "3a", 0, 0, 0.4997], ["Mn", "3a", 0, 0, 0.204], ["Ge", "3a", 0, 0, 0.7065], ["O", "9b", 0.0462, 0.3471, 0.7729], ["O", "9b", 0.0485, 0.6997, 0.2742]], "relaxed_in": "r²SCAN+U (U = 2.4 eV on Ni and 1.7 eV on Mn)", "before_relaxation": {"source": "a calculated one from the Alexandria database", "space_group": "R3", "cell": {"a": 5.033, "c": 13.465}, "sites": [["Ni", "3a", 0, 0, 0], ["Ni", "3a", 0, 0, 0.499], ["Mn", "3a", 0, 0, 0.2028], ["Ge", "3a", 0, 0, 0.7058], ["O", "9b", 0.0422, 0.347, 0.7714], ["O", "9b", 0.0468, 0.6944, 0.2735]]}}, "notes_on_the_results": {"notes": ["Through its 6 O, Ni1 shares a face with 1 Mn, edges with 3 Ge, and corners with 6 Ni (Ni–O–Ni 125°) and 3 Mn. Through its 6 O, Ni2 shares a face with 1 Ge, edges with 3 Mn, and corners with 6 Ni (Ni–O–Ni 125°) and 3 Ge. Through its 6 O, Mn shares a face with 1 Ni, edges with 3 Ni, and corners with 3 Ni and 6 Ge. Through its 6 O, Ge shares a face with 1 Ni, edges with 3 Ni, and corners with 3 Ni and 6 Mn.", "The magnetic order is undecided, since the lowest states are too close to rank with confidence.", "Occupations of the d shells' natural orbitals, out of 1 for each spin, with U = 1.7 eV on Mn and 2.4 eV on Ni: Ni1, majority 1.00 × 2, 0.99 × 3 and minority 0.99 × 3, 0.16 × 2; Ni2, majority 1.00 × 2, 0.99 × 3 and minority 0.99 × 3, 0.15 × 2; Mn, majority 0.99 × 3, 0.50 × 2 and minority 0.30 × 2, 0.13 × 3.", "The band gap runs from the top of the valence bands at Γ in the majority spin to the bottom of the conduction bands at the zone-boundary point k = (0, 0.5, 1) in the other. The least direct gap within one spin lies at a point near k = (0.12, 0.34, 0.9). Here k is in the reciprocal axes of the conventional cell."]}, "run_times": {"relaxation_and_ground_state": ["The learned potential PET-OMat, first guess at the structure, which DFT may not use (10 atoms): 9 s on 4 vCPUs (AMD EPYC).", "r²SCAN+U single point, 13 runs: from 9 s (10 atoms, 100 k-points, spin-polarised, light settings) to 41 s (10 atoms, 432 k-points, spin-polarised) on 4 vCPUs (AMD EPYC), summing to 3.5 min.", "r²SCAN+U single point, 8 runs (20 atoms, 64 k-points, spin-polarised, light settings): 9 to 13 s each on 16 vCPUs (AMD EPYC), summing to 90 s.", "r²SCAN+U relaxation, 2 runs (spin-polarised, 6 steps): 13 s (20 atoms, 50 k-points) and 14 s (10 atoms, 6×6×6 k-mesh) on 16 vCPUs (AMD EPYC).", "r²SCAN+U relaxation (10 atoms, 100 k-points, spin-polarised, 6 steps): 19 s on 4 vCPUs (AMD EPYC).", "r²SCAN+U single point with band energies, 3 runs (10 atoms, 432 k-points, spin-polarised): from 13 s (bands at 40 k-points) to 16 s (bands at 145 k-points) on 16 vCPUs (AMD EPYC), summing to 43 s.", "Together these used 59 vCPU-minutes."]}}